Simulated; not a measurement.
{"formula": "Sc12MoC7", "space_group": "R-3", "property": "plasma frequency and Fermi velocity", "method": {"name": "r²SCAN", "program": "The DFT code and BoltzTraP2 26.3.1", "known_error": "In our tests on 28 metals, its plasma frequencies missed the measured ones by 13% in the median and were mostly too high, most of all in the magnets Fe and FeSn, at 1.7 and 2.6 times the measured."}, "notes": ["BoltzTraP2 interpolated the bands from 2410 irreducible k-points. The sums over the Fermi surface are at 300 K, without spin–orbit coupling. The plasma frequency is Drude's, unscreened. All electrons are taken to have one mean free path λ, which isn't calculated. Correlations that make electrons heavier are left out."], "values": {"plasma_frequency_eV": 1.63, "rms_fermi_velocity_1e5_m_per_s": 1.83, "resistivity_times_mean_free_path_1e-16_ohm_m2": 37.0, "lowest_plasma_frequency_eV": 1.62, "highest_plasma_frequency_eV": 1.64, "resistivity_times_mean_free_path_along_best_axis_1e-16_ohm_m2": 36.8, "resistivity_times_mean_free_path_along_worst_axis_1e-16_ohm_m2": 37.4}, "structure": {"cell": {"a": 11.832, "c": 8.038}, "sites": [["Sc", "18f", 0.0301, 0.4428, 0.6571], ["Sc", "18f", 0.0485, 0.8809, 0.3249], ["Mo", "3a", 0, 0, 0], ["C", "3b", 0, 0, 0.5], ["C", "18f", 0.0491, 0.8714, 0.8385]], "relaxed_in": "r²SCAN", "starting_structure": "a calculated one from the Alexandria database"}, "ground_state": {"method": "r²SCAN", "program": "dft", "energy_above_hull_meV_per_atom": 38, "magnetic_order": "none"}, "notes_on_the_results": {"notes": ["The plasma frequency is 1.64 eV in the ab plane and 1.62 along c, with a root mean square of 1.63. On their own k-mesh, these sums have 0.50 states per eV and atom at the Fermi level.", "The resistivity times λ is 36.8 × 10⁻¹⁶ Ω m² in the ab plane and 37.4 along c, with a harmonic mean of 37.0."]}, "run_times": {"this_property": ["r²SCAN single point with band energies, 10 runs (20 atoms, 162 k-points): from 15 s (bands at 44 k-points) to 1.7 min (bands at 1,205 k-points) on 16 vCPUs (AMD EPYC), summing to 9.2 min.", "BoltzTraP2, band interpolation and Boltzmann transport, 5 runs (20 atoms, 7 bands): from 3 s (44 irreducible k-points) to 35 s (2,410 irreducible k-points) on 4 vCPUs (AMD EPYC), summing to 53 s.", "Together these used 2.5 vCPU-hours."]}}